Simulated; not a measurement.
{"formula": "Y3Ag2Zn9", "space_group": "Immm", "property": "surface energy and work function", "of": {"face": "(1 0 0)", "termination": "Y3Ag2Zn9, with Y3Ag2Zn9 at 2.19 Å beneath it as cut"}, "method": {"name": "r²SCAN on a slab", "program": "dft", "known_error": "In our r²SCAN tests, work functions were 0.2 eV too low on average and up to 0.7 (37 faces of 16 crystals), and five elements' mean surface energies within 21% of measurement; compounds' are untested."}, "notes": ["The surface stress is rough: in our test on one face of a metal, it went from 0.8 to 1.9 N/m with the mesh and the thickness.", "The cut breaks 24.4 Y–Zn (3.04 to 3.48 Å), 10.5 Ag–Zn (2.72 to 2.86 Å), 7.0 Zn–Zn (2.53 Å) and 3.5 Y–Ag (3.51 Å) bonds per nm², for the two new faces together.", "The slab is bare and stoichiometric. A learned potential (PET-OMat) chose its cut and starting positions, from which r²SCAN relaxed it. A reconstruction may have been missed, and no other thickness was tried."], "values": {"surface_energy_J_per_m2": 1.3, "work_function_eV": 4.17, "tensile_surface_stress_averaged_over_directions_N_per_m": 1.2, "outer_atoms_move_out_from_slab_middle_A": {"Zn": {"least": -0.19, "greatest": 0.12}, "Y": {"least": -0.38, "greatest": 0.02}, "Ag": -0.16}}, "structure": {"cell": {"a": 4.381, "b": 8.708, "c": 13.153}, "sites": [["Y", "2a", 0, 0, 0], ["Y", "4i", 0, 0, 0.2939], ["Ag", "4h", 0, 0.1856, 0.5], ["Zn", "2d", 0.5, 0, 0.5], ["Zn", "8l", 0, 0.2817, 0.1376], ["Zn", "8l", 0, 0.3593, 0.3367]], "relaxed_in": "r²SCAN", "starting_structure": "a calculated one from the Alexandria database", "slab": {"atoms": 70, "thickness_A": 11.0, "surface_cell": {"a": 8.71, "b": 13.15, "gamma": 90.0}}}, "ground_state": {"method": "r²SCAN", "program": "dft", "energy_above_hull_meV_per_atom": 6, "magnetic_order": "none"}, "run_times": {"this_property": ["The learned potential PET-OMat, first guess at the structure, which DFT may not use (14 atoms): 10 s on 4 vCPUs (AMD EPYC).", "The learned potential PET-OMat, screening and relaxations of candidate slabs, 4 runs (at most 112 atoms): from 40 s (1 face) to 8.1 min (13 faces) on 16 vCPUs, summing to 11 min.", "r²SCAN relaxation in a fixed cell, 5 runs (cell with vacuum): from 44 s (28 atoms, 45 k-points, 4 steps) to 2.3 min (56 atoms, 25 k-points, 4 steps) on 16 vCPUs (Intel Xeon), summing to 6.5 min.", "r²SCAN single point, 9 runs: from 69 s (14 atoms, 1,050 k-points) to 3.5 min (56 atoms, 49 k-points, cell with vacuum) on 16 vCPUs (Intel Xeon), summing to 17 min.", "Together these used 9.2 vCPU-hours.", "These runs were for 5 cuts of its faces together."]}}